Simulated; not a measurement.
{"subject": "A step of wet etching: the Si–Si bond of SiHF₂–SiH₃, attacked in water by F⁻ with NH₄⁺, with 3 further water molecules", "context": "The cluster is a free molecule that stands for one site of silicon, with no lattice to hold it. The etchant is met in ammonium fluoride. Clusters and etchants are crossed systematically, so this needn't be a workable etch, and one step's rate isn't a film's etch rate.", "cluster_smiles": "F[SiH:1](F)[SiH3:2]", "etchant_smiles": "[F-:3].[NH4+]", "numbered_atoms": "1 is the centre, 2 leaves it, and 3 or an atom like it attacks. Protons on N, O, S and halogens are free to move, so the names are of the starting forms.", "total_charge": 0, "method": {"search": "A learned potential (OrbMol-v2), with a correction for the solvent that we fitted to DFT, searched at random for the complexes, intermediates and saddles, with protons passing directly or by way of the other molecules. It kept only paths on which the named etchant breaks the named bond, though a water may bind the centre too, and which leave the cluster's other bonds whole. So an attack by another of the molecules, on another bond or on a capping group may be faster. Most of that search ran on a quicker network that we taught to copy the potential, which then refined the lowest. All structures are closed shells, so no path by way of radicals, or of the solid's own electrons and holes, was searched.", "structures_and_vibrations": "B3LYP-D4 in PySCF, in a C-PCM continuum of water with SMD's radii (but at least 2 Å for metals), then converged the lowest candidates, followed each saddle downhill to both its ends by relaxations in short steps, and gave the vibrations, by differences of its forces. Its basis is def2-SVP on H to F, and def2-TZVP on heavier atoms without the main groups' f functions, with diffuse functions on N, chalcogens and halogens. Every structure, vibration and energy here is from DFT or beyond. ", "energies": "Final energies are single points by PySCF, in the def2-TZVPD basis with density fitting, in SMD's continuum of water at 25 °C, with SMD18's radii for Br and I and at least 2 Å for each metal. Elements past Kr have def2's scalar-relativistic core potentials, and there is no other relativity, no spin–orbit coupling and no counterpoise correction. The second continuum is C-PCM, with 1.2 times the van der Waals radii (1.32 Å for H, and at least 2.4 Å for metals) and no surface tensions. The values in a vacuum are on the same structures. There most ions with two or more negative charges don't bind their last electrons, which only the basis holds in. CCSD(T) is a composite estimate of its basis limit in a vacuum, with ωB97M-V's solvation energy added: Hartree–Fock in quadruple zeta, MP2's correlation extrapolated from triple and quadruple zeta (both by PySCF), and Psi4's DLPNO-CCSD(T) less its local MP2 in triple zeta, with its normal cut-offs, but for a tight one on pairs and looser ones on triples. The bases are jun-cc-pV(n+d)Z for H, B to F and Al to Cl, cc-pwCVnZ for the d block, and aug-cc-pwCVnZ less its highest diffuse shell for the heavier p block, with core potentials from Cu on. The d block's outer cores and the heavier p block's d shells are correlated, and other cores are frozen. On 14 small reactions of ours, the local approximation was 0.014 eV (0.6% of their mean size) from canonical CCSD(T) on average, and at most 0.04 eV (3%), and bound every complex a little too weakly.", "charges_and_bond_orders": "Charges, Wiberg's bond orders (both in intrinsic atomic orbitals) and frontier levels are ωB97M-V's in SMD. Atoms are numbered by their lines in that point's own structure, and angles are in degrees.", "free_energies": "A free energy adds to each method's energy the zero-point and thermal terms of a rigid rotor and harmonic oscillator, with Grimme's free-rotor entropy for soft modes, at 1 mol/L. Each state is the lowest arrangement that was found for it, with no symmetry number or entropy of conformers, so values are for one bond. Changes of conformer and of hydrogen bonds, the moves of protons away from an intermediate's centre or within the reactants' and products' complexes, and a metal's uptake of water are all taken to be fast.", "barriers_and_rates": "The barrier is the largest rise in free energy along the path, from the separate reactants, their complex, or any intermediate that is reached before that rise's top. B3LYP-D4, with estimated thermal terms, judges which minima off the path are so reached. But where such a minimum seemed deep enough to raise the barrier, and its way in lay within about 30 kJ/mol of that top, ωB97M-V at 25 °C settles it for all methods. Every method's barrier is along the path that is lowest by ωB97M-V, which needn't be its own lowest. Rates are Eyring's, with no tunnelling or recrossing. The continuum is that of pure water at 25 °C at every temperature, which is a rough stand-in for a hot or concentrated bath, and its own entropy is counted in the energy. Bringing molecules together costs a gas's entropy here, so a barrier from the separate reactants probably grows too fast with temperature, by roughly 15 kJ/mol in 100 K, and these rates give no reliable activation energy."}, "known_errors": "These calculations missed their check against measurements, in every method. On 31 measured rates of molecules in water, ωB97M-V's barriers are 13 kJ/mol (17%) off on average, which is over a hundredfold in rate. It orders 49 of 53 clearly different pairs of molecules' rates rightly, but its differences are about as far off as the measured ones are large. Against 19 etch rates of Si, Ge and their compounds, each taken as one site's barrier, it's 27 kJ/mol (30%) off, and orders only 16 of 21 clear pairs rightly, so it doesn't predict selectivities. Its 22 activation energies are 30 kJ/mol (51%) too low on average. No molecule tested an oxidation, fluoride's attack on Si, or any bond of Si or Ge but Si–O, and nothing tested HfO₂, ZrO₂, a low-k film or any III–V compound but AlN. For Si–Si and Si–H bonds, ωB97M-V's barriers are 4 kJ/mol (5%) off on average against five etch rates of silicon, in baths with no oxidant. In our own tests, three new searches in place of the one, with an earlier and less thorough way of following them up, moved 102 barriers by 4 kJ/mol (6%) on average, 13 of them by over 10, and by at most 26. Converging and vibrating the structures again in a triple-zeta basis on every atom moved 21 smaller cases' barriers by 1.2 kJ/mol (1.4%) on average, and by at most 4. The forces leave out the grid's response. Adding it, on a finer grid, moved 34 structures' free energies by 0.3 kJ/mol on average (0.4% of a typical barrier), and by at most 3.", "separate_reactants": {"about": "The zero of every level is the cluster alone at 1 mol/L, and the etchant together with its waters at 1 mol/L, each in the continuum. That leaves out the coming together of F⁻ and NH₄⁺ from a dilute bath, whose free energy is −6 kJ/mol by ωB97M-V at 1 mol/L, from three waters round each. The etchant's waters are arranged as in a further search, for forms with fewer hydrogen bonds, whose softer vibrations lower the free energy. ", "cluster": {"centre": "Si2", "centre's_charge": 1.35, "centre's_neighbours": [{"atoms": "Si2–Si4", "group": "SiH₃, which leaves", "length_ang": 2.346, "bond_order": 0.95, "charge": 0.35}, {"atoms": "Si2–F1", "group": "F", "length_ang": 1.621, "bond_order": 0.63, "charge": -0.59, "hydrogen_bonds_accepted": 0, "angle_from_the_leaving_atom": 110}, {"atoms": "Si2–F3", "group": "F", "length_ang": 1.621, "bond_order": 0.63, "charge": -0.59, "hydrogen_bonds_accepted": 0, "angle_from_the_leaving_atom": 109}, {"atoms": "Si2–H5", "group": "H", "length_ang": 1.476, "bond_order": 0.89, "charge": -0.18, "angle_from_the_leaving_atom": 119}], "highest_filled_eV": -10.514, "lowest_empty_eV": 1.002}, "etchant_with_its_waters": {"molecules": "F⁻ + NH₄⁺ + 3 H₂O", "highest_filled_eV": -11.274, "imaginary_modes_counted_as_real_per_cm": ["50i", "33i", "23i", "15i"]}}, "mechanism": "associative: the centre takes a new group, and the bond breaks afterwards", "lowest_path_found": [{"point": "the reactants' complex", "molecules": "Si₂H₄F₂ + F⁻ + NH₄⁺ + 3 H₂O", "free_energy_at_25_C_kJ_per_mol": {"ωB97M-V": 33.5, "PBE0-D3(BJ)": 35.9, "r²SCAN-D4": 30.0, "LC-ωPBE-D3(BJ)": 38.8, "CCSD(T)": 39.1, "ωB97M-V in C-PCM": 32.4}, "energy_without_thermal_terms_by_ωB97M-V_kJ_per_mol": -34.4, "centre": "Si2", "centre's_charge": 1.33, "centre's_neighbours": [{"atoms": "Si2–Si4", "group": "SiH₃, which leaves", "length_ang": 2.341, "bond_order": 0.95, "charge": 0.37}, {"atoms": "Si2–F1", "group": "F", "length_ang": 1.622, "bond_order": 0.62, "charge": -0.59, "hydrogen_bonds_accepted": 0, "angle_from_the_leaving_atom": 113}, {"atoms": "Si2–F3", "group": "F", "length_ang": 1.621, "bond_order": 0.63, "charge": -0.58, "hydrogen_bonds_accepted": 0, "angle_from_the_leaving_atom": 113}, {"atoms": "Si2–H10", "group": "H", "length_ang": 1.482, "bond_order": 0.87, "charge": -0.2, "angle_from_the_leaving_atom": 116}]}, {"point": "saddle 1", "what": "Between the two ends of its descents, Si2–F5 forms and Si2–O7 forms.", "unstable_mode_per_cm": "119i", "that_mode_mostly_changes": ["Si2–F5"], "free_energy_at_25_C_kJ_per_mol": {"ωB97M-V": 63.4, "PBE0-D3(BJ)": 74.1, "r²SCAN-D4": 62.8, "LC-ωPBE-D3(BJ)": 73.0, "CCSD(T)": 78.1, "ωB97M-V in C-PCM": 64.7}, "energy_without_thermal_terms_by_ωB97M-V_kJ_per_mol": -13.1, "centre": "Si2", "centre's_charge": 1.29, "centre's_neighbours": [{"atoms": "Si2–Si4", "group": "SiH₃, which leaves", "length_ang": 2.345, "bond_order": 0.92, "charge": 0.33}, {"atoms": "Si2–F1", "group": "F", "length_ang": 1.658, "bond_order": 0.56, "charge": -0.61, "hydrogen_bonds_accepted": 0, "angle_from_the_leaving_atom": 147}, {"atoms": "Si2–F3", "group": "F", "length_ang": 1.698, "bond_order": 0.51, "charge": -0.63, "hydrogen_bonds_accepted": 0, "angle_from_the_leaving_atom": 94}, {"atoms": "Si2–F5", "group": "F", "length_ang": 2.415, "bond_order": 0.14, "charge": -0.67, "hydrogen_bonds_accepted": 2, "angle_from_the_leaving_atom": 71}, {"atoms": "Si2–O7", "group": "OH₂", "length_ang": 2.082, "bond_order": 0.32, "charge": -0.7, "hydrogen_bonds_accepted": 0, "angle_from_the_leaving_atom": 87}, {"atoms": "Si2–H10", "group": "H", "length_ang": 1.487, "bond_order": 0.84, "charge": -0.24, "angle_from_the_leaving_atom": 111}]}, {"point": "intermediate 1", "what": "an adduct", "molecules": "Si₂H₆OF₃⁻ + NH₄⁺ + 2 H₂O", "free_energy_at_25_C_kJ_per_mol": {"ωB97M-V": 23.9, "PBE0-D3(BJ)": 34.3, "r²SCAN-D4": 25.7, "LC-ωPBE-D3(BJ)": 32.6, "CCSD(T)": 39.4, "ωB97M-V in C-PCM": 21.2}, "energy_without_thermal_terms_by_ωB97M-V_kJ_per_mol": -52.2, "centre": "Si2", "centre's_charge": 1.36, "centre's_neighbours": [{"atoms": "Si2–Si4", "group": "SiH₃, which leaves", "length_ang": 2.38, "bond_order": 0.85, "charge": 0.24}, {"atoms": "Si2–F1", "group": "F", "length_ang": 1.742, "bond_order": 0.45, "charge": -0.62, "hydrogen_bonds_accepted": 1, "angle_from_the_leaving_atom": 93}, {"atoms": "Si2–F3", "group": "F", "length_ang": 1.728, "bond_order": 0.47, "charge": -0.66, "hydrogen_bonds_accepted": 0, "angle_from_the_leaving_atom": 91}, {"atoms": "Si2–F5", "group": "F", "length_ang": 1.787, "bond_order": 0.41, "charge": -0.64, "hydrogen_bonds_accepted": 1, "angle_from_the_leaving_atom": 90}, {"atoms": "Si2–O7", "group": "OH₂", "length_ang": 2.113, "bond_order": 0.29, "charge": -0.72, "hydrogen_bonds_accepted": 0, "angle_from_the_leaving_atom": 88}, {"atoms": "Si2–H10", "group": "H", "length_ang": 1.49, "bond_order": 0.8, "charge": -0.27, "angle_from_the_leaving_atom": 172}], "imaginary_modes_counted_as_real_per_cm": ["16i"]}, {"point": "saddle 2", "what": "Between the two ends of its descents, Si2–Si4 breaks.", "unstable_mode_per_cm": "107i", "that_mode_mostly_changes": ["Si2–Si4"], "free_energy_at_25_C_kJ_per_mol": {"ωB97M-V": 64.3, "PBE0-D3(BJ)": 71.0, "r²SCAN-D4": 63.6, "LC-ωPBE-D3(BJ)": 86.8, "CCSD(T)": 78.7, "ωB97M-V in C-PCM": 61.6}, "energy_without_thermal_terms_by_ωB97M-V_kJ_per_mol": -12.5, "centre": "Si2", "centre's_charge": 1.7, "centre's_neighbours": [{"atoms": "Si2–Si4", "group": "SiH₃, which leaves", "length_ang": 3.167, "bond_order": 0.23, "charge": -0.22}, {"atoms": "Si2–F1", "group": "F", "length_ang": 1.649, "bond_order": 0.56, "charge": -0.62, "hydrogen_bonds_accepted": 0, "angle_from_the_leaving_atom": 171}, {"atoms": "Si2–F3", "group": "F", "length_ang": 1.677, "bond_order": 0.53, "charge": -0.64, "hydrogen_bonds_accepted": 0, "angle_from_the_leaving_atom": 84}, {"atoms": "Si2–F5", "group": "F", "length_ang": 1.654, "bond_order": 0.56, "charge": -0.61, "hydrogen_bonds_accepted": 0, "angle_from_the_leaving_atom": 90}, {"atoms": "Si2–O7", "group": "OH₂", "length_ang": 1.882, "bond_order": 0.42, "charge": -0.71, "hydrogen_bonds_accepted": 0, "angle_from_the_leaving_atom": 89}, {"atoms": "Si2–H10", "group": "H", "length_ang": 1.474, "bond_order": 0.8, "charge": -0.24, "angle_from_the_leaving_atom": 66}]}, {"point": "intermediate 2", "what": "an intermediate with the bond broken and a new group on the centre", "molecules": "SiH₃OF₃ + SiH₃⁻ + NH₄⁺ + 2 H₂O", "free_energy_at_25_C_kJ_per_mol": {"ωB97M-V": 46.3, "PBE0-D3(BJ)": 49.8, "r²SCAN-D4": 39.6, "LC-ωPBE-D3(BJ)": 68.7, "CCSD(T)": 58.5, "ωB97M-V in C-PCM": 42.4}, "energy_without_thermal_terms_by_ωB97M-V_kJ_per_mol": -20.9, "centre": "Si2", "centre's_charge": 1.79, "centre's_neighbours": [{"atoms": "Si2–Si4", "group": "SiH₃, which leaves", "length_ang": 6.003, "bond_order": 0, "charge": -0.25}, {"atoms": "Si2–F1", "group": "F", "length_ang": 1.69, "bond_order": 0.51, "charge": -0.65, "hydrogen_bonds_accepted": 0, "angle_from_the_leaving_atom": 90}, {"atoms": "Si2–F3", "group": "F", "length_ang": 1.637, "bond_order": 0.6, "charge": -0.6, "hydrogen_bonds_accepted": 0, "angle_from_the_leaving_atom": 101}, {"atoms": "Si2–F5", "group": "F", "length_ang": 1.714, "bond_order": 0.48, "charge": -0.64, "hydrogen_bonds_accepted": 1, "angle_from_the_leaving_atom": 86}, {"atoms": "Si2–O7", "group": "OH₂", "length_ang": 1.725, "bond_order": 0.57, "charge": -0.73, "hydrogen_bonds_accepted": 0, "angle_from_the_leaving_atom": 14}, {"atoms": "Si2–H10", "group": "H", "length_ang": 1.47, "bond_order": 0.83, "charge": -0.24, "angle_from_the_leaving_atom": 138}]}, {"point": "saddle 3", "what": "Between the two ends of its descents, H18 moves from O7 to O8 and H20 moves from O8 to Si4.", "unstable_mode_per_cm": "638i", "that_mode_mostly_changes": ["O8–H18", "O7–H18"], "free_energy_at_25_C_kJ_per_mol": {"ωB97M-V": 42.0, "PBE0-D3(BJ)": 42.6, "r²SCAN-D4": 29.8, "LC-ωPBE-D3(BJ)": 61.1, "CCSD(T)": 55.8, "ωB97M-V in C-PCM": 37.9}, "energy_without_thermal_terms_by_ωB97M-V_kJ_per_mol": -15.1, "note": "By ωB97M-V, with the thermal terms, it lies under a neighbouring minimum, and so is no barrier from that side.", "centre": "Si2", "centre's_charge": 1.78, "centre's_neighbours": [{"atoms": "Si2–Si4", "group": "SiH₃, which leaves", "length_ang": 5.961, "bond_order": 0, "charge": -0.18}, {"atoms": "Si2–F1", "group": "F", "length_ang": 1.698, "bond_order": 0.51, "charge": -0.66, "hydrogen_bonds_accepted": 0, "angle_from_the_leaving_atom": 91}, {"atoms": "Si2–F3", "group": "F", "length_ang": 1.64, "bond_order": 0.6, "charge": -0.61, "hydrogen_bonds_accepted": 0, "angle_from_the_leaving_atom": 103}, {"atoms": "Si2–F5", "group": "F", "length_ang": 1.725, "bond_order": 0.47, "charge": -0.64, "hydrogen_bonds_accepted": 1, "angle_from_the_leaving_atom": 86}, {"atoms": "Si2–O7", "group": "OH₂", "length_ang": 1.705, "bond_order": 0.61, "charge": -0.78, "hydrogen_bonds_accepted": 0, "angle_from_the_leaving_atom": 13}, {"atoms": "Si2–H10", "group": "H", "length_ang": 1.472, "bond_order": 0.83, "charge": -0.25, "angle_from_the_leaving_atom": 137}], "other_changing_bonds": [{"atoms": "Si4–H20", "length_ang": 2.08, "bond_order": 0.33}, {"atoms": "O7–H18", "length_ang": 1.162, "bond_order": 0.45}, {"atoms": "O8–H18", "length_ang": 1.258, "bond_order": 0.38}, {"atoms": "O8–H20", "length_ang": 1.08, "bond_order": 0.57}], "other_imaginary_modes_counted_as_real_per_cm": ["11i"]}, {"point": "the products' complex", "molecules": "SiH₂OF₃⁻ + SiH₄ + NH₄⁺ + 2 H₂O", "free_energy_at_25_C_kJ_per_mol": {"ωB97M-V": -126.9, "PBE0-D3(BJ)": -103.8, "r²SCAN-D4": -120.7, "LC-ωPBE-D3(BJ)": -110.0, "CCSD(T)": -118.3, "ωB97M-V in C-PCM": -134.3}, "energy_without_thermal_terms_by_ωB97M-V_kJ_per_mol": -194.2, "centre": "Si2", "centre's_charge": 1.75, "centre's_neighbours": [{"atoms": "Si2–Si4", "group": "SiH₄, which leaves", "length_ang": 4.175, "bond_order": 0, "charge": 0.57}, {"atoms": "Si2–F1", "group": "F", "length_ang": 1.713, "bond_order": 0.5, "charge": -0.66, "hydrogen_bonds_accepted": 0}, {"atoms": "Si2–F3", "group": "F", "length_ang": 1.649, "bond_order": 0.58, "charge": -0.6, "hydrogen_bonds_accepted": 0}, {"atoms": "Si2–F5", "group": "F", "length_ang": 1.74, "bond_order": 0.46, "charge": -0.64, "hydrogen_bonds_accepted": 1}, {"atoms": "Si2–O7", "group": "OH", "length_ang": 1.676, "bond_order": 0.69, "charge": -0.88, "hydrogen_bonds_accepted": 1}, {"atoms": "Si2–H10", "group": "H", "length_ang": 1.475, "bond_order": 0.83, "charge": -0.25}]}], "barrier": {"at_25_C_kJ_per_mol": {"ωB97M-V": 71.5, "PBE0-D3(BJ)": 78.0, "r²SCAN-D4": 69.8, "LC-ωPBE-D3(BJ)": 88.0, "CCSD(T)": 78.7, "ωB97M-V in C-PCM": 76.4}, "range_over_the_methods_kJ_per_mol": 18.2, "that_range_as_percent_of_ωB97M-V's_barrier": 25, "by_ωB97M-V_it_runs": "from intermediate 3, a side well that is reached more easily than that top, to saddle 2", "its_parts_by_ωB97M-V_kJ_per_mol": {"energy_in_a_vacuum": 168.9, "the_continuum": -100.0, "zero_point_energy": -1.4, "thermal_enthalpy": -3.8, "minus_T_times_entropy": 7.8}, "the_same_rise_by_the_structures'_B3LYP-D4_kJ_per_mol": 93.6}, "rates": [{"celsius": 25, "barrier_by_ωB97M-V_kJ_per_mol": 71.5, "log10_of_the_rate_per_second_with_1_mol_per_L_of_etchant_with_its_parts_together": {"ωB97M-V": 0.3, "PBE0-D3(BJ)": -0.9, "r²SCAN-D4": 0.6, "LC-ωPBE-D3(BJ)": -2.6, "CCSD(T)": -1.0, "ωB97M-V in C-PCM": -0.6}}, {"celsius": 80, "barrier_by_ωB97M-V_kJ_per_mol": 76.2, "log10_of_the_rate_per_second_with_1_mol_per_L_of_etchant_with_its_parts_together": {"ωB97M-V": 1.6, "PBE0-D3(BJ)": 0.2, "r²SCAN-D4": 1.7, "LC-ωPBE-D3(BJ)": -1.7, "CCSD(T)": -0.5, "ωB97M-V in C-PCM": 1.5}}], "other_minima": [{"point": "intermediate 3", "what": "an adduct", "molecules": "Si₂H₄F₃⁻ + NH₄⁺ + 3 H₂O", "free_energy_at_25_C_kJ_per_mol": {"ωB97M-V": -7.2, "PBE0-D3(BJ)": -3.9, "r²SCAN-D4": -6.3, "LC-ωPBE-D3(BJ)": -1.2, "CCSD(T)": 1.8, "ωB97M-V in C-PCM": -11.7}, "energy_without_thermal_terms_by_ωB97M-V_kJ_per_mol": -81.4, "centre": "Si2", "centre's_charge": 1.35, "centre's_neighbours": [{"atoms": "Si2–Si4", "group": "SiH₃, which leaves", "length_ang": 2.354, "bond_order": 0.92, "charge": 0.28}, {"atoms": "Si2–F1", "group": "F", "length_ang": 1.658, "bond_order": 0.57, "charge": -0.6, "hydrogen_bonds_accepted": 0, "angle_from_the_leaving_atom": 119}, {"atoms": "Si2–F3", "group": "F", "length_ang": 1.76, "bond_order": 0.44, "charge": -0.64, "hydrogen_bonds_accepted": 1, "angle_from_the_leaving_atom": 93}, {"atoms": "Si2–F5", "group": "F", "length_ang": 1.77, "bond_order": 0.43, "charge": -0.64, "hydrogen_bonds_accepted": 1, "angle_from_the_leaving_atom": 89}, {"atoms": "Si2–H10", "group": "H", "length_ang": 1.48, "bond_order": 0.87, "charge": -0.21, "angle_from_the_leaving_atom": 126}]}], "net_reaction": {"about": "That bond's reaction with the neutral reagent, between separate molecules in the continuum with no explicit water, each at 1 mol/L but for water, which is pure. Against eight measured equilibria, ωB97M-V's net reactions are 28 kJ/mol (109%) too favourable for the four in which HF replaces a borate's OH, and 6 (47%) off on average for the rest. Against the NBS tables (Wagman et al., J. Phys. Chem. Ref. Data 11, Suppl. 2, 1982), ωB97M-V in SMD hydrates a lone HF 14 kJ/mol (43%) too weakly, and a water 4 kJ/mol (16%) too strongly, which by itself makes the side with HF too high.", "smiles": "F + F[SiH](F)[SiH3] >> F[SiH](F)F + [SiH4]", "free_energy_at_25_C_kJ_per_mol": {"ωB97M-V": -156.7, "PBE0-D3(BJ)": -136.1, "r²SCAN-D4": -154.7, "LC-ωPBE-D3(BJ)": -141.0, "CCSD(T)": -155.5, "ωB97M-V in C-PCM": -158.4}, "energy_without_thermal_terms_by_ωB97M-V_kJ_per_mol": -151.4}, "other_saddles_or_held_points": {"about": "These are the structures' own B3LYP-D4 energies, with no thermal terms, above the reactants' complex. None is on the paths above.", "list": [{"between": ["the reactants' complex", "intermediate 3"], "is_a_saddle": false, "energy_kJ_per_mol": 1.6, "changing_bonds_ang": ["Si–F 3.28"]}, {"between": ["intermediate 3", "intermediate 2"], "is_a_saddle": true, "energy_kJ_per_mol": 63.3, "changing_bonds_ang": ["Si–Si 3.18", "Si–O 1.85"]}, {"between": ["the products' complex", "intermediate 3"], "is_a_saddle": true, "energy_kJ_per_mol": 63.9, "changing_bonds_ang": ["Si–Si 3.26", "Si–O 1.93", "Si–H 2.52"]}, {"between": ["the products' complex", "intermediate 1"], "is_a_saddle": true, "energy_kJ_per_mol": 65.9, "changing_bonds_ang": ["Si–Si 3.27", "Si–H 2.46"]}]}, "starts_in_the_search": 7937, "series": ["Si–SiH₃, with H or F on the centre, in which what changes is the number of F groups on the centre", "SiHF₂–SiH₃ with each etchant"], "structures_ang": {"the separate cluster": ["F 0.744 1.172 1.769", "Si -0.167 1.025 0.436", "F 0.447 2.118 -0.592", "Si 0.087 -1.126 -0.465", "H -1.520 1.492 0.795", "H -0.664 -1.192 -1.743", "H 1.530 -1.375 -0.700", "H -0.457 -2.113 0.500"], "the reactants' complex": ["F 1.681 1.229 0.306", "Si 1.862 0.249 1.585", "F 2.379 -1.171 1.000", "Si -0.079 0.059 2.881", "F -0.380 -0.733 0.221", "N -1.118 1.563 -0.831", "O -2.278 -2.485 0.640", "O 0.906 -1.284 -1.986", "O 0.635 1.228 -3.043", "H 3.047 0.799 2.286", "H -0.512 -1.352 2.991", "H -1.158 0.929 2.359", "H 0.262 0.537 4.252", "H -2.116 1.619 -1.057", "H -0.869 2.352 -0.226", "H -0.895 0.647 -0.346", "H -0.553 1.600 -1.708", "H -2.564 -2.775 -0.239", "H -1.556 -1.825 0.466", "H 0.450 -1.125 -1.115", "H 1.818 -1.514 -1.755", "H 0.244 1.162 -3.926", "H 0.792 0.292 -2.755"], "saddle 1": ["F -1.450 -0.071 0.173", "Si -0.359 -0.942 1.068", "F -0.823 -2.396 0.323", "Si 1.878 -1.586 1.350", "F 0.864 -0.380 -0.938", "N -0.794 -1.574 -2.496", "O 0.230 0.945 1.720", "O -1.180 3.013 0.762", "O 0.527 2.192 -1.461", "H -1.109 -1.084 2.343", "H 2.830 -0.440 1.301", "H 2.310 -2.597 0.349", "H 2.079 -2.221 2.692", "H 1.129 1.199 1.450", "H -1.523 -0.932 -2.824", "H -0.063 -1.044 -1.910", "H -1.222 -2.284 -1.890", "H -0.362 -2.031 -3.305", "H -0.351 1.700 1.420", "H -1.052 3.869 1.202", "H -2.141 2.907 0.682", "H -0.067 2.525 -0.764", "H 0.650 1.233 -1.245"], "intermediate 1": ["F 0.582 -0.224 2.462", "Si 0.190 -1.203 1.076", "F 1.199 -2.512 1.579", "Si 1.959 -0.289 -0.228", "F -0.908 0.069 0.469", "N -0.307 2.366 2.152", "O -0.351 -2.381 -0.592", "O -1.107 1.362 -1.860", "O -0.758 -1.139 -2.922", "H -0.991 -1.856 1.706", "H 3.306 -0.552 0.370", "H 1.877 1.202 -0.353", "H 2.054 -0.790 -1.633", "H -0.525 -1.921 -1.467", "H 0.144 2.721 1.301", "H 0.033 1.398 2.342", "H -1.323 2.344 2.004", "H -0.089 2.987 2.939", "H -1.155 -2.891 -0.398", "H -1.581 -1.414 -3.354", "H -1.009 0.984 -0.956", "H -0.335 1.935 -1.980", "H -0.905 -0.196 -2.657"], "saddle 2": ["F -2.003 -1.891 -1.930", "Si -0.717 -1.601 -0.939", "F 0.168 -2.943 -1.418", "Si 1.511 -1.334 1.297", "F 0.170 -0.616 -1.929", "N 1.816 1.371 -0.820", "O -1.513 -0.020 -0.300", "O -0.837 2.348 -1.344", "O -1.613 0.266 2.304", "H -1.089 -2.197 0.357", "H 1.679 -2.840 1.378", "H 0.669 -1.163 2.565", "H 2.850 -0.939 1.915", "H -1.594 0.092 0.700", "H 1.630 0.481 -0.281", "H 2.300 1.137 -1.693", "H 0.908 1.828 -1.039", "H 2.404 2.001 -0.263", "H -1.288 0.864 -0.705", "H -1.184 3.120 -0.869", "H -1.094 2.478 -2.271", "H -0.818 -0.240 2.568", "H -2.356 -0.202 2.718"], "intermediate 2": ["F 3.268 1.011 -0.720", "Si 2.597 -0.540 -0.685", "F 2.425 -0.545 -2.313", "Si -2.653 1.817 1.022", "F 1.806 -2.058 -0.592", "N -0.843 -2.645 -1.284", "O 1.269 0.124 0.195", "O -0.903 -0.923 0.937", "O 0.944 2.564 0.814", "H 3.799 -1.107 -0.058", "H -1.723 3.039 0.958", "H -3.508 2.325 2.176", "H -3.570 2.255 -0.115", "H -1.192 -3.604 -1.172", "H -1.231 -2.240 -2.144", "H 0.190 -2.643 -1.327", "H -1.105 -2.060 -0.460", "H 0.413 -0.380 0.513", "H 1.187 1.132 0.417", "H -1.530 -0.108 1.003", "H -0.880 -1.315 1.826", "H -0.024 2.714 0.864", "H 1.264 3.188 0.142"], "saddle 3": ["F 3.302 0.972 -0.694", "Si 2.575 -0.562 -0.656", "F 2.447 -0.573 -2.292", "Si -2.627 1.796 1.048", "F 1.778 -2.091 -0.596", "N -0.835 -2.658 -1.304", "O 1.248 0.104 0.181", "O -0.871 -0.822 0.888", "O 0.968 2.621 0.790", "H 3.753 -1.151 0.000", "H -1.761 3.057 0.986", "H -3.465 2.193 2.252", "H -3.606 2.176 -0.050", "H -1.165 -3.622 -1.183", "H -1.178 -2.288 -2.198", "H 0.201 -2.624 -1.276", "H -1.165 -2.060 -0.520", "H 0.258 -0.393 0.532", "H 1.211 1.096 0.383", "H -1.523 0.034 0.971", "H -0.813 -1.207 1.780", "H 0.002 2.763 0.854", "H 1.266 3.239 0.103"], "the products' complex": ["F -0.486 2.144 -2.848", "Si -1.246 1.559 -1.428", "F -0.010 2.152 -0.512", "Si 2.629 0.199 -0.678", "F -1.993 0.982 0.034", "N -0.402 0.641 2.276", "O -1.104 -0.034 -1.931", "O 0.025 -2.100 2.033", "O -0.983 -2.350 -0.485", "H -2.425 2.408 -1.678", "H 3.825 -0.683 -0.699", "H 2.141 0.380 -2.065", "H 3.012 1.510 -0.102", "H -1.019 0.856 1.468", "H 0.459 1.193 2.203", "H -0.879 0.876 3.152", "H -0.172 -0.386 2.255", "H 1.580 -0.432 0.154", "H -0.658 -0.143 -2.785", "H -0.321 -2.219 1.111", "H 0.962 -2.341 1.984", "H -1.054 -1.497 -0.980", "H -1.881 -2.715 -0.479"], "intermediate 3": ["F -1.721 -0.540 0.614", "Si -1.834 -0.030 -0.960", "F -1.618 -1.694 -1.490", "Si 0.116 0.688 -2.066", "F -2.068 1.627 -0.382", "N 0.435 0.303 2.361", "O 0.542 -3.041 -0.530", "O 2.123 -1.158 0.674", "O -0.361 2.823 1.358", "H -3.207 -0.026 -1.513", "H 0.993 1.475 -1.155", "H 0.934 -0.411 -2.646", "H -0.264 1.597 -3.186", "H 1.096 -0.196 1.715", "H -0.450 -0.215 2.381", "H 0.238 1.270 2.012", "H 0.832 0.344 3.305", "H -0.246 -2.604 -0.919", "H 0.976 -3.484 -1.275", "H 1.577 -1.827 0.188", "H 2.579 -0.649 -0.013", "H 0.320 3.277 0.838", "H -0.992 2.472 0.692"]}, "run_times": ["search by a learned potential (OrbMol-v2) plus a model of solvation, 2 runs (15 to 23 atoms): 397 to 1,213 s each on 16 vCPUs (AMD EPYC).", "convergence of saddles, with the descents to their ends, by B3LYP-D4 in C-PCM water, in PySCF, 6 runs (23 atoms): 443 to 1,115 s each on 8 vCPUs (AMD EPYC, Intel Xeon).", "relaxation of the lowest candidates by B3LYP-D4 in C-PCM water, in PySCF, 5 runs (23 atoms): 255 to 385 s each on 8 vCPUs (AMD EPYC).", "vibrations by B3LYP-D4 in C-PCM water, in PySCF, 8 runs (23 atoms): 407 to 782 s each on 16 vCPUs (AMD EPYC, Intel Xeon).", "def2-TZVPD single points in PySCF, in four functionals in SMD water, and in ωB97M-V also in C-PCM and a vacuum, 17 runs (2 to 23 atoms): 11 to 748 s each on 4 vCPUs (AMD EPYC, Intel Xeon).", "search by a learned potential (OrbMol-v2) plus a model of solvation, 4 runs (2 to 8 atoms): 11 to 21 s each on 4 vCPUs (AMD EPYC).", "relaxation of the lowest candidates by B3LYP-D4 in C-PCM water, in PySCF, 5 runs (2 to 15 atoms): 12 to 152 s each on 4 vCPUs (AMD EPYC).", "vibrations by B3LYP-D4 in C-PCM water, in PySCF, 5 runs (2 to 15 atoms): 7 to 250 s each on 4 vCPUs (AMD EPYC)."]}